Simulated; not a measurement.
{"formula": "Hg3MnBr8", "space_group": "R-3m", "property": "Bader charges", "method": {"name": "r²SCAN+U+rVV10 (U = 1.7 eV on Mn), with Bader's analysis of the density", "program": "our DFT code", "known_error": "In our tests on over 100 crystals, our DFT code's and VASP's mean charges of an element differed by 0.01 e in the median, and by about 0.3 e at most, in perchlorates, where our DFT code's match a calculation with all the electrons."}, "notes": ["Sites are numbered by element in the order of the structure's list, and are given only where an element's atoms differ by 0.05 e or more.", "A Bader charge is not an oxidation state: in a salt it's usually smaller, and in an alloy it also counts how the atoms share the space.", "Our own script averages the atoms' charges, and gives any maximum of the density on a bond between two like atoms of a non-metal or metalloid to those atoms.", "The values leave out spin–orbit coupling.", "The remaining notes are on the crystal's structure and ground state.", "In our tests on five chlorides and bromides, the gap in r²SCAN with a U was up to 1.5 eV too narrow.", "r²SCAN+U+rVV10 can choose the wrong magnetic order, or give one to a crystal that really has none."], "structure": {"cell": {"a": 7.995, "c": 18.806}, "sites": [["Hg", "9d", 0.5, 0, 0.5], ["Mn", "3b", 0, 0, 0.5], ["Br", "6c", 0, 0, 0.2512], ["Br", "18h", 0.1603, 0.8397, 0.5832]], "relaxed_in": "r²SCAN+U+rVV10 (U = 1.7 eV on Mn)", "starting_structure": "a calculated one from the Alexandria database"}, "values": {"mean_charges_e": {"Hg": 0.77, "Mn": 1.36, "Br": -0.46}, "charges_of_unlike_sites_e": {"Br1": -0.37, "Br2": -0.49}, "mean_basin_volumes_Å3": {"Hg": 20.7, "Mn": 12.4, "Br": 33.9}}, "ground_state": {"method": "r²SCAN+U+rVV10", "program": "our DFT code", "energy_above_hull_meV_per_atom": 20, "magnetic_order": "antiferromagnetic"}, "notes_on_the_results": {"notes": ["The remaining notes are on the crystal's structure and ground state.", "The spins lie 7.8 Å or more apart and hardly couple, so they would be paramagnetic at all but the lowest temperatures."]}, "run_times": {"this_property": ["Our DFT code, r²SCAN+U+rVV10 single point with Bader charges (24 atoms, 64 k-points, spin-polarised): 90 s on 16 vCPUs (Intel Xeon)."]}}